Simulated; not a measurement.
{"formula": "Cs3GaP2", "space_group": "P2_1/c", "property": "relaxed structure and formation energy", "method": {"name": "r²SCAN+rVV10", "program": "dft"}, "notes": ["A learned potential took the relaxation's first steps, and DFT finished it. No distortion of lower symmetry was looked for, except any that an order of spins or orbitals brings, so the crystal may be unstable against one.", "The hull is built from a list of measured and predicted phases of these elements, in the same method. Most of those were relaxed by a learned potential and then loosely by DFT, which in a few left the potential's cell as it was.", "A label such as Cs1 counts that element's sites, in the structure's order.", "Our list of phases has no other structure of this formula, so none was compared.", "The gap in r²SCAN+rVV10 is typically 20 to 30% too narrow, by our tests."], "structure": {"cell": {"a": 11.064, "b": 8.621, "c": 18.857, "beta": 99.03}, "sites": [["Cs", "4e", 0.0796, 0.0463, 0.2446], ["Cs", "4e", 0.1549, 0.5213, 0.9686], ["Cs", "4e", 0.2622, 0.0854, 0.9236], ["Cs", "4e", 0.29, 0.1255, 0.6613], ["Cs", "4e", 0.3582, 0.7367, 0.2917], ["Cs", "4e", 0.3787, 0.5699, 0.6127], ["Ga", "4e", 0.047, 0.6188, 0.5555], ["Ga", "4e", 0.4629, 0.0543, 0.4242], ["P", "4e", 0.0428, 0.1535, 0.0648], ["P", "4e", 0.1068, 0.7036, 0.1396], ["P", "4e", 0.4017, 0.1376, 0.3111], ["P", "4e", 0.4933, 0.7986, 0.4697]], "relaxed_in": "r²SCAN+rVV10", "before_relaxation": {"source": "a measured one from the Crystallography Open Database", "space_group": "P2_1/c", "cell": {"a": 11.173, "b": 8.661, "c": 18.939, "beta": 99.64}, "sites": [["Cs", "4e", 0.08, 0.0505, 0.2437], ["Cs", "4e", 0.1533, 0.5249, 0.968], ["Cs", "4e", 0.2617, 0.0875, 0.9223], ["Cs", "4e", 0.2896, 0.1228, 0.6608], ["Cs", "4e", 0.3591, 0.7394, 0.2913], ["Cs", "4e", 0.3777, 0.5705, 0.6117], ["Ga", "4e", 0.0461, 0.6183, 0.5556], ["Ga", "4e", 0.4622, 0.0552, 0.4243], ["P", "4e", 0.046, 0.153, 0.0639], ["P", "4e", 0.1046, 0.7055, 0.1406], ["P", "4e", 0.4011, 0.1393, 0.3111], ["P", "4e", 0.4934, 0.7997, 0.4692]]}}, "values": {"formation_energy_eV_per_atom": -0.599, "energy_above_hull_meV_per_atom": 0, "cohesive_energy_eV_per_atom": 2.68, "band_gap_eV": 1.38, "gap_is_direct": false, "least_direct_gap_eV": 1.4, "density_g_per_cm3": 3.97, "volume_Å3_per_atom": 37.01, "magnetic_order": "none", "dimensions_of_bonding": 3, "is_polar": false, "nearest_neighbours_Å": {"Ga–P": 2.23, "Cs–P": 3.47, "Cs–Ga": 3.52}, "neighbours": {"Cs1": "4 P at 3.48 to 3.67 Å [CsP₄, with angles of 72 to 140°]", "Cs2": "5 P at 3.55 to 4.05 Å, 2 Ga at 3.69 and 3.79 Å and 3 Cs (1 at 3.82, 1 at 3.92 and 1 at 4.07 Å) [1 more P at 4.33 Å]", "Cs3": "3 Ga (1 at 3.52, 1 at 3.82 and 1 at 4.10 Å), 5 P at 3.61 to 4.19 Å and 4 Cs at 3.84 to 4.14 Å [1 more P at 4.46 Å]", "Cs4": "5 P at 3.47 to 4.06 Å, 1 Ga at 3.72 Å and 5 Cs at 3.92 to 4.13 Å", "Cs5": "4 P at 3.49 to 3.68 Å, 1 Ga at 3.76 Å and 6 Cs at 3.80 to 4.13 Å", "Cs6": "6 P at 3.64 to 4.16 Å, 2 Ga at 3.68 and 3.80 Å and 5 Cs at 3.80 to 4.14 Å", "Ga1": "3 P (1 at 2.23 and 2 at 2.35 Å), 1 Ga at 3.00 Å and 6 Cs at 3.52 to 4.11 Å [distorted GaP₃ trigonal plane]", "Ga2": "3 P (1 at 2.25, 1 at 2.35 and 1 at 2.37 Å), 1 Ga at 3.00 Å and 5 Cs at 3.69 to 3.82 Å [distorted GaP₃ trigonal plane]", "P1 and P4": "2 Ga at 2.35 to 2.37 Å (79° apart) and 7 Cs at 3.48 to 4.19 Å", "P2": "1 Ga at 2.23 Å and 7 Cs at 3.47 to 3.80 Å", "P3": "1 Ga at 2.25 Å and 8 Cs at 3.50 to 4.12 Å"}, "lowest_mixture_of_other_formulas": [{"formula": "Cs6GaP3", "space_group": "P2_1/m", "share_of_atoms": 0.5, "formation_energy_eV_per_atom": -0.533, "structure_is_by_analogy": true}, {"formula": "Cs2GaP2", "space_group": "P2_1/c", "share_of_atoms": 0.458, "formation_energy_eV_per_atom": -0.621, "structure_is_by_analogy": true}, {"formula": "Cs2Ga3", "space_group": "I4/mmm", "share_of_atoms": 0.042, "formation_energy_eV_per_atom": -0.25, "structure_is_by_analogy": true}], "energy_above_that_mixture_meV_per_atom": -38}, "measured": ["Measured at an unlisted temperature: a = 11.173 Å, b = 8.661 Å, c = 18.939 Å and β = 99.64° (Zeitschrift für Kristallographie 193, 287, 1990; COD 8104459). The relaxed volume is 1.7% smaller. In the measured cell, the relaxed fractional coordinates put every atom within 0.05 Å of its measured place.", "Measured: volume 37.64 Å³/atom (diffraction)."], "notes_on_the_results": {"notes": ["Through its 3 P, each Ga shares an edge with 1 Ga. That count leaves out Cs.", "The formation energy is relative to bcc Cs, α-Ga and black P (measured enthalpies usually start from red P or else from white P, which lies higher).", "The relaxed crystal is itself among the listed phases, one from the Materials Project, and the Materials Project or the COD lists a sample in its space group.", "No moments survive from a start with parallel spins.", "The band gap is indirect, from the zone-boundary point k = (0.5, 0, 0) to Γ. At their nearest, the two edges' k-points lie 0.29 Å⁻¹ apart. The least direct gap lies at Γ. Here k is in the reciprocal axes of the conventional cell."], "on_the_method": {"known_error": "On compounds with a large volume per atom in our tests, it missed measured formation enthalpies by 0.06 eV per atom and volumes by 1.7% on average. Its competing phases and elements may have used any of our builds. Put on one zero, their energies agreed within 0.13 meV per atom in nine of ten, but about one magnetic run in fifty ended in another state."}}, "run_times": {"relaxation_and_ground_state": ["The learned potential PET-MAD, first guess at the structure, which DFT may not use (48 atoms): 17 s on 4 vCPUs (AMD EPYC).", "r²SCAN+rVV10 single point (48 atoms, 9 k-points, spin-polarised): 26 s on 16 vCPUs (AMD EPYC).", "r²SCAN+rVV10 relaxation, 2 runs (48 atoms): 33 s (24 k-points, 2 steps) and 34 s (9 k-points, 6 steps) on 16 vCPUs (AMD EPYC).", "r²SCAN+rVV10 single point with band energies, 2 runs (48 atoms, 9 k-points): 38 s (bands at 26 k-points) and 39 s (bands at 27 k-points) on 16 vCPUs (AMD EPYC).", "Together these used 46 vCPU-minutes."]}}